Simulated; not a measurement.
{"formula": "SrGe(PO4)2", "space_group": "C2/m", "property": "Seebeck coefficient against doping and temperature", "of": {"carriers": "holes"}, "method": {"name": "Boltzmann equation at a constant relaxation time, on HSE06's bands with spin–orbit coupling, as our own script fitted them to its levels and r²SCAN's", "program": "The DFT code and BoltzTraP2 26.3.1"}, "notes": ["BoltzTraP2 interpolated the bands from 302 k-points that symmetry leaves distinct, and misses further points near the edges by about 1 meV.", "Each mass is that of one parabolic band with as many holes and the same conductivity or Seebeck coefficient.", "While one sign of carrier conducts, the coefficient depends on how the relaxation time changes with energy, and not on its length. The second set of values has scattering in proportion to the density of states, which in doped crystals missed measurements by more, nearly always falling short, and sometimes had the wrong sign.", "Doping only moves the Fermi level in the static crystal's bands, which is crude at 10²¹ per cm³. Phonon drag and polarons are left out, and whether the crystal can be so doped or so heated isn't calculated.", "The remaining notes are on the crystal's structure and ground state.", "A measured crystal that otherwise matches it is reported with a distortion to a lower symmetry, which the calculated one lacks.", "The gap in r²SCAN is typically 20 to 30% too narrow, by our tests."], "caution": "Some of these results are doubtful; see the notes after them.", "values": {"net_doping_per_cm3": [1e+18, 1e+19, 1e+20, 1e+21], "seebeck_coefficient_microvolt_per_K": {"300 K": [657, 460, 268, 100], "600 K": [740, 542, 344, 154], "900 K": [778, 580, 382, 186]}, "seebeck_coefficient_with_scattering_by_density_of_states_microvolt_per_K": {"300 K": [582, 385, 200, 78], "600 K": [691, 493, 298, 123], "900 K": [739, 540, 343, 152]}, "seebeck_coefficient_by_axis_microvolt_per_K": {"best conducting": {"300 K": [654, 456, 264, 105], "600 K": [749, 551, 353, 162], "900 K": [788, 590, 391, 195]}, "second": {"300 K": [665, 468, 275, 97], "600 K": [732, 534, 336, 143], "900 K": [765, 566, 368, 170]}, "third": {"300 K": [608, 411, 218, 70], "600 K": [724, 526, 332, 179], "900 K": [825, 627, 432, 260]}}, "conductivity_over_relaxation_time_1e18_per_ohm_m_s": {"300 K": [0.014, 0.14, 1.4, 13], "600 K": [0.013, 0.13, 1.3, 12], "900 K": [0.012, 0.12, 1.1, 11]}, "conductivity_over_relaxation_time_by_axis_1e18_per_ohm_m_s": {"best conducting": {"300 K": [0.022, 0.21, 2.1, 20], "600 K": [0.019, 0.19, 1.9, 19], "900 K": [0.018, 0.18, 1.8, 17]}, "second": {"300 K": [0.02, 0.2, 2.0, 19], "600 K": [0.019, 0.19, 1.9, 17], "900 K": [0.016, 0.16, 1.6, 14]}, "third": {"300 K": [0.0016, 0.016, 0.15, 0.84], "600 K": [0.0011, 0.011, 0.1, 0.87], "900 K": [0.001, 0.01, 0.1, 1.0]}}, "fermi_level_below_the_valence_band_top_eV": {"300 K": [-0.13, -0.07, 0.0, 0.1], "600 K": [-0.32, -0.2, -0.07, 0.07], "900 K": [-0.53, -0.35, -0.17, 0.04]}, "conductivity_mass_in_electron_masses": {"300 K": [2.0, 2.0, 2.0, 2.1], "600 K": [2.2, 2.2, 2.2, 2.3], "900 K": [2.4, 2.4, 2.5, 2.6]}, "seebeck_mass_in_electron_masses": {"300 K": [3.6, 3.6, 3.6, 3.6], "600 K": [3.4, 3.4, 3.4, 3.2], "900 K": [3.0, 3.0, 3.0, 2.8]}, "highest_power_factor_over_relaxation_time_1e10_W_per_m_K2_s": {"300 K": 15, "600 K": 29, "900 K": 37}, "doping_at_that_power_factor_per_cm3": {"300 K": 5e+20, "600 K": 8e+20, "900 K": 1e+21}, "seebeck_coefficient_at_that_power_factor_microvolt_per_K": {"300 K": 144, "600 K": 169, "900 K": 186}, "gap_of_these_bands_eV": 6.46}, "structure": {"cell": {"a": 7.851, "b": 5.091, "c": 7.35, "beta": 94.3}, "sites": [["Sr", "2a", 0, 0, 0], ["Ge", "2c", 0, 0, 0.5], ["P", "4i", 0.368, 0, 0.7067], ["O", "4i", 0.2318, 0, 0.5476], ["O", "4i", 0.3088, 0, 0.8971], ["O", "8j", 0.0183, 0.252, 0.3131]], "relaxed_in": "r²SCAN", "starting_structure": "a calculated one from the Materials Project"}, "ground_state": {"method": "r²SCAN", "program": "dft", "energy_above_hull_meV_per_atom": 0, "magnetic_order": "none"}, "notes_on_the_results": {"notes": ["The bands are r²SCAN's, corrected by a fit to HSE06's own levels at 57 k-points. Near the edges the fit misses a point that is left out of it by about 3 meV, on average.", "The bands have a gap of 6.46 eV, against a gap of 5.27 eV in r²SCAN with spin–orbit coupling.", "Within 0.3 eV of their top, the valence bands have maxima at the zone-boundary point k = (1, 0, 0) (one valley). Here k is in the reciprocal axes of the conventional cell. Valleys with a barrier of under 15 meV between them count as one.", "The values without an axis are for grains of all orientations side by side. In so low a symmetry the axes are the conductivity's principal ones, which are found anew at each doping and temperature. It can conduct under 5% as well along the third as it does at best, so the coefficient there is of little use.", "The highest power factor is sought among the dopings of 10¹⁷ to 10²¹ per cm³ that give the coefficient the carriers' own sign, and leave the Fermi level within 0.5 eV of the gap. At 900 K it is still rising at one of those limits."], "on_the_method": {"known_error": "In our only tests with gaps over 1 eV in r²SCAN, on three oxides and TiCoSb, whose gaps reach 2.2 eV, it fell short of all 14 measured coefficients, typically by a third."}}, "run_times": {"this_property": ["r²SCAN+SOC single point with band energies, 5 runs (12 atoms, 64 k-points): from 10 s (bands at 12 k-points) to 20 s (bands at 82 k-points) on 16 vCPUs (AMD EPYC), summing to 81 s.", "Gaussian-process model of a hybrid's correction to the bands, 3 runs: 1 to 2 s each on 4 vCPUs (AMD EPYC), summing to 5 s.", "HSE06+SOC single point with band energies, 2 runs (12 atoms, 30 k-points, light settings): 64 s (bands at 20 k-points) and 71 s (bands at 25 k-points) on 16 vCPUs (AMD EPYC).", "BoltzTraP2, band interpolation and Boltzmann transport (12 atoms, 7 bands, 302 irreducible k-points): 7 s on 4 vCPUs (AMD EPYC).", "BoltzTraP2, band interpolation and search for valleys (12 atoms, 7 bands, 302 irreducible k-points): 4 s on 4 vCPUs (AMD EPYC).", "Together these used 59 vCPU-minutes."]}}